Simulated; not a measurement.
{"formula": "YCo4Zn8", "space_group": "I4/mmm", "property": "Bader charges", "method": {"name": "r²SCAN, with Bader's analysis of the density", "program": "our DFT code", "known_error": "In our tests on over 100 crystals, our DFT code's and VASP's mean charges of an element differed by 0.01 e in the median, and by about 0.3 e at most, in perchlorates, where our DFT code's match a calculation with all the electrons."}, "notes": ["Sites are numbered by element in the order of the structure's list, and are given only where an element's atoms differ by 0.05 e or more.", "A Bader charge is not an oxidation state: in a salt it's usually smaller, and in an alloy it also counts how the atoms share the space.", "Our own script averages the atoms' charges, and gives any maximum of the density on a bond between two like atoms of a non-metal or metalloid to those atoms.", "Electrons between the atoms, as in an electride, count as an atom's unless the density has a maximum there.", "The remaining notes are on the crystal's structure and ground state.", "r²SCAN puts the magnetic metals Cr, Fe and Co too low in energy beside many of their compounds, so one that has been made can seem unstable, most of all where that element is among its competing phases.", "r²SCAN can give a metal moments that are too large, or that the real one lacks, and can choose the wrong order."], "structure": {"cell": {"a": 8.651, "c": 4.858}, "sites": [["Y", "2a", 0, 0, 0], ["Co", "8f", 0.25, 0.25, 0.25], ["Zn", "8i", 0.3407, 0, 0], ["Zn", "8j", 0.2724, 0.5, 0]], "relaxed_in": "r²SCAN", "starting_structure": "a calculated one from the Alexandria database"}, "values": {"mean_charges_e": {"Y": 1.71, "Co": -0.31, "Zn": -0.06}, "charges_of_unlike_sites_e": {"Zn1": -0.02, "Zn2": -0.1}, "mean_basin_volumes_Å3": {"Y": 15.0, "Co": 13.4, "Zn": 14.2}}, "ground_state": {"method": "r²SCAN", "program": "our DFT code", "energy_above_hull_meV_per_atom": 27, "magnetic_order": "ferromagnetic"}, "run_times": {"this_property": ["Our DFT code, r²SCAN single point with Bader charges (13 atoms, 640 k-points, spin-polarised): 35 s on 16 vCPUs (AMD EPYC)."]}}